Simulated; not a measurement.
{"formula": "C12H13NO3", "space_group": "P2_1", "property": "electric field gradients and quadrupole couplings", "method": {"name": "r²SCAN+rVV10", "program": "dft", "known_error": "In our tests on 74 crystals, 83 quadrupole couplings of various elements lay typically 10% from the measured ones, and within 25% four times in five, though small ones can be far off."}, "notes": ["The gradients are for atoms at rest. Vzz is the tensor's principal value of largest size. A coupling is the size of eQVzz/h, for the isotope's tabulated quadrupole moment Q (Stone, IAEA, INDC(NDS)-0833, 2021). A site's number counts its element's sites in the structure's order.", "Our tests had no ²H, and no ¹⁴N in a molecule. Where water or a CH₃, NH₃ or NH₄ group turns, a measured coupling is an average, and can be far smaller.", "The remaining notes are on the crystal's structure and ground state.", "In a crystal of molecules, the gap in r²SCAN+rVV10 was typically 35 to 45% narrower than by G₀W₀ in our tests."], "caution": "Some of these results are doubtful; see the notes after them.", "structure": {"cell": {"a": 8.174, "b": 5.08, "c": 12.363, "beta": 99.88}, "sites": [["C", "2a", 0.0275, 0, 0.1281], ["C", "2a", 0.132, 0.7226, 0.6283], ["C", "2a", 0.1581, 0.6807, 0.5217], ["C", "2a", 0.1869, 0.8838, 0.104], ["C", "2a", 0.2034, 0.9383, 0.6878], ["C", "2a", 0.2542, 0.8565, 0.4727], ["C", "2a", 0.2786, 0.7986, 0.3587], ["C", "2a", 0.3, 0.1134, 0.6393], ["C", "2a", 0.3247, 0.0747, 0.532], ["C", "2a", 0.3454, 0.1619, 0.0149], ["C", "2a", 0.3446, 0.9568, 0.1872], ["C", "2a", 0.4104, 0.1969, 0.1353], ["H", "2a", -0.0112, 0.8942, 0.1961], ["H", "2a", 0.0711, 0.4768, 0.9425], ["H", "2a", 0.0405, 0.2091, 0.1488], ["H", "2a", 0.055, 0.5864, 0.6644], ["H", "2a", 0.1036, 0.5131, 0.475], ["H", "2a", 0.1747, 0.6713, 0.0938], ["H", "2a", 0.1853, 0.9708, 0.7717], ["H", "2a", 0.3048, 0.1918, 0.3231], ["H", "2a", 0.3547, 0.2827, 0.685], ["H", "2a", 0.3593, 0.3787, 0.1636], ["H", "2a", 0.4001, 0.2132, 0.4953], ["H", "2a", 0.4326, 0.7954, 0.1888], ["H", "2a", 0.455, 0.7138, 0.8502], ["O", "2a", 0.2207, 0.9843, 0.9997], ["O", "2a", 0.2646, 0.5722, 0.3204], ["O", "2a", 0.3875, 0.2726, 0.9379], ["N", "2a", 0.3164, 1.0029, 0.2979]], "relaxed_in": "r²SCAN+rVV10", "starting_structure": "a measured one from the Crystallography Open Database"}, "values": {"sites": {"C1": {"Vzz_1e21_V_per_m2": 0.6, "asymmetry": 0.34}, "C2": {"Vzz_1e21_V_per_m2": 3.0, "asymmetry": 0.12}, "C3": {"Vzz_1e21_V_per_m2": 3.41, "asymmetry": 0.12}, "C4": {"Vzz_1e21_V_per_m2": 4.58, "asymmetry": 0.16}, "C5": {"Vzz_1e21_V_per_m2": 3.34, "asymmetry": 0.06}, "C6": {"Vzz_1e21_V_per_m2": 2.23, "asymmetry": 0.65}, "C7": {"Vzz_1e21_V_per_m2": 3.44, "asymmetry": 0.46}, "C8": {"Vzz_1e21_V_per_m2": 3.05, "asymmetry": 0.08}, "C9": {"Vzz_1e21_V_per_m2": 3.03, "asymmetry": 0.14}, "C10": {"Vzz_1e21_V_per_m2": -3.81, "asymmetry": 0.91}, "C11": {"Vzz_1e21_V_per_m2": 2.55, "asymmetry": 0.7}, "C12": {"Vzz_1e21_V_per_m2": -0.88, "asymmetry": 0.97}, "H1": {"Vzz_1e21_V_per_m2": 2.83, "asymmetry": 0.03, "isotope": "2H", "quadrupole_coupling_size_MHz": 0.195, "highest_NQR_line_MHz": 0.148}, "H2": {"Vzz_1e21_V_per_m2": 2.89, "asymmetry": 0.02, "isotope": "2H", "quadrupole_coupling_size_MHz": 0.2, "highest_NQR_line_MHz": 0.151}, "H3": {"Vzz_1e21_V_per_m2": 2.76, "asymmetry": 0.04, "isotope": "2H", "quadrupole_coupling_size_MHz": 0.191, "highest_NQR_line_MHz": 0.145}, "H4": {"Vzz_1e21_V_per_m2": 2.94, "asymmetry": 0.05, "isotope": "2H", "quadrupole_coupling_size_MHz": 0.203, "highest_NQR_line_MHz": 0.155}, "H5": {"Vzz_1e21_V_per_m2": 2.85, "asymmetry": 0.05, "isotope": "2H", "quadrupole_coupling_size_MHz": 0.197, "highest_NQR_line_MHz": 0.15}, "H6": {"Vzz_1e21_V_per_m2": 2.75, "asymmetry": 0.04, "isotope": "2H", "quadrupole_coupling_size_MHz": 0.19, "highest_NQR_line_MHz": 0.144}, "H7": {"Vzz_1e21_V_per_m2": 2.82, "asymmetry": 0.04, "isotope": "2H", "quadrupole_coupling_size_MHz": 0.195, "highest_NQR_line_MHz": 0.148}, "H8": {"Vzz_1e21_V_per_m2": 3.17, "asymmetry": 0.2, "isotope": "2H", "quadrupole_coupling_size_MHz": 0.219, "highest_NQR_line_MHz": 0.176}, "H9": {"Vzz_1e21_V_per_m2": 2.91, "asymmetry": 0.05, "isotope": "2H", "quadrupole_coupling_size_MHz": 0.201, "highest_NQR_line_MHz": 0.153}, "H10": {"Vzz_1e21_V_per_m2": 2.65, "asymmetry": 0.02, "isotope": "2H", "quadrupole_coupling_size_MHz": 0.183, "highest_NQR_line_MHz": 0.139}, "H11": {"Vzz_1e21_V_per_m2": 2.83, "asymmetry": 0.07, "isotope": "2H", "quadrupole_coupling_size_MHz": 0.196, "highest_NQR_line_MHz": 0.15}, "H12": {"Vzz_1e21_V_per_m2": 2.66, "asymmetry": 0.05, "isotope": "2H", "quadrupole_coupling_size_MHz": 0.184, "highest_NQR_line_MHz": 0.141}, "H13": {"Vzz_1e21_V_per_m2": 2.8, "asymmetry": 0.04, "isotope": "2H", "quadrupole_coupling_size_MHz": 0.194, "highest_NQR_line_MHz": 0.147}, "O1": {"Vzz_1e21_V_per_m2": 14.5, "asymmetry": 0.48, "isotope": "17O", "quadrupole_coupling_size_MHz": 8.97, "highest_NQR_line_MHz": 2.59}, "O2": {"Vzz_1e21_V_per_m2": -14.6, "asymmetry": 0.37, "isotope": "17O", "quadrupole_coupling_size_MHz": 9.05, "highest_NQR_line_MHz": 2.65}, "O3": {"Vzz_1e21_V_per_m2": -14.3, "asymmetry": 0.04, "isotope": "17O", "quadrupole_coupling_size_MHz": 8.83, "highest_NQR_line_MHz": 2.65}, "N": {"Vzz_1e21_V_per_m2": -7.57, "asymmetry": 0.31, "Vzz_axis": "at 87° to the line to its nearest atom, an H", "isotope": "14N", "quadrupole_coupling_size_MHz": 3.74, "highest_NQR_line_MHz": 3.1}}}, "ground_state": {"method": "r²SCAN+rVV10", "program": "dft", "energy_above_hull_meV_per_atom": 158, "magnetic_order": "none"}, "notes_on_the_results": {"notes": ["By Löwdin's projections, N's p orbital along the axis of Vzz holds 1.61 electrons, and the two across it 1.24 each on average. These counts move charge from anions to cations, so they compare only between sites with like neighbours, and to about 0.03 electron. In our tests such counts followed large changes of a gradient, but not always those of about 10%.", "Where the asymmetry is near 1, Vzz's sign and axis say little.", "The remaining notes are on the crystal's structure and ground state.", "Its volume ends 5% smaller than in the measured structure from which it began. The calculation leaves out thermal and zero-point expansion."]}, "run_times": {"this_property": ["r²SCAN+rVV10 single point with electric field gradients (58 atoms, 80 k-points): 64 s on 16 vCPUs (Intel Xeon).", "r²SCAN+rVV10 single point (58 atoms, 80 k-points): 47 s on 16 vCPUs (Intel Xeon).", "Together these used 30 vCPU-minutes."]}}